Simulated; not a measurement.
{"formula": "GdTiGe", "space_group": "I4/mmm", "property": "phonon spectrum", "method": {"name": "harmonic phonons by finite displacements in r²SCAN", "program": "The DFT code for the forces and phonopy 4.13 for the interpolation, with our own scripts for the force constants and sums", "known_error": "In our tests on crystals that r²SCAN makes magnetic metals, the highest optical frequency at Γ, without any longitudinal shift, was typically 4% from the measured one and at worst 19% (12 crystals), but it gave a stable ferromagnet (hcp Co) a large imaginary mode in two programs."}, "notes": ["The force constants are from frozen waves at 10 distinct wavevectors, on a superlattice that is at least 11 Å across.", "The electrons are smeared by 0.15 eV, which weakens any anomaly that comes from the Fermi surface.", "The sums over the modes are given whether or not the crystal survives to each temperature, and leave out anharmonicity, thermal expansion, the electrons' part and the spins' part.", "The k-points can move a metal's low modes far: in our tests a denser mesh raised one by half in one metal, and made a large imaginary one real in another.", "An instability that the Fermi surface causes between the calculated wavevectors could be missed, as could a weak one to a uniform strain.", "The Debye temperature is that of a Debye spectrum with the same mean frequency, and can lie far from the usual one, which rests on the sound waves.", "The dispersion's lines are in the reciprocal axes of the conventional cell, and run from Γ up to the wave that doubles the primitive cell. A point with * is interpolated, which is least sure for the lowest branches, and can make a real mode imaginary.", "Wavevectors q are in the reciprocal axes of the conventional cell.", "The remaining notes are on the crystal's structure and ground state.", "r²SCAN can give a metal moments that are too large, or that the real one lacks, and can choose the wrong order."], "values": {"has_imaginary_modes": false, "highest_frequency_cm-1": 263, "optical_frequencies_at_gamma_cm-1": [83, 83, 112, 135, 135, 142, 174, 174, 174, 175, 175, 209, 237, 237, 250], "frequencies_at_zone_boundary_cm-1": {"q = (0, 0, 1)": [52, 52, 62, 62, 87, 91, 129, 136, 136, 173, 173, 176, 176, 176, 210, 239, 239, 250], "q = (1/2, 1/2, 0)": [65, 84, 87, 96, 98, 104, 104, 139, 142, 160, 161, 162, 180, 180, 213, 230, 230, 263], "q = (1/2, 0, 1/2)": [89, 98, 100, 105, 105, 105, 142, 151, 153, 156, 163, 171, 180, 199, 227, 230, 238, 240]}, "dispersion_cm-1": {"(ζ, 0, 0)": {"ζ = 0": [0, 0, 0, 83, 83, 112, 135, 135, 142, 174, 174, 174, 175, 175, 209, 237, 237, 250], "ζ = 1/4*": [58, 69, 82, 90, 96, 103, 134, 144, 149, 168, 169, 173, 178, 182, 219, 235, 239, 245], "ζ = 1/2": [90, 97, 100, 105, 105, 105, 142, 151, 153, 155, 163, 170, 180, 199, 227, 230, 238, 240], "ζ = 3/4*": [68, 71, 80, 86, 106, 107, 137, 140, 143, 166, 170, 173, 177, 182, 218, 236, 241, 244], "ζ = 1": [52, 52, 62, 62, 87, 91, 129, 136, 136, 173, 173, 176, 176, 176, 210, 239, 239, 250]}, "(ζ, ζ, 0)": {"ζ = 0": [0, 0, 0, 83, 83, 112, 135, 135, 142, 174, 174, 174, 175, 175, 209, 237, 237, 250], "ζ = 1/8*": [31, 42, 72, 85, 91, 108, 133, 138, 146, 172, 172, 173, 175, 181, 215, 233, 241, 247], "ζ = 1/4": [56, 78, 90, 101, 102, 108, 124, 144, 147, 166, 168, 171, 172, 198, 214, 224, 240, 251], "ζ = 3/8*": [72, 96, 96, 98, 100, 101, 108, 143, 148, 150, 164, 172, 175, 187, 210, 229, 233, 260], "ζ = 1/2": [65, 84, 87, 96, 98, 104, 104, 139, 142, 160, 161, 162, 180, 180, 213, 230, 230, 263]}, "(0, 0, ζ)": {"ζ = 0": [0, 0, 0, 83, 83, 112, 135, 135, 142, 174, 174, 174, 175, 175, 209, 237, 237, 250], "ζ = 1/4*": [15, 15, 25, 82, 82, 111, 135, 135, 140, 174, 174, 174, 175, 175, 209, 237, 237, 250], "ζ = 1/2": [30, 30, 50, 77, 77, 108, 135, 135, 136, 173, 173, 175, 176, 176, 210, 238, 238, 250], "ζ = 3/4*": [43, 43, 69, 69, 71, 102, 131, 136, 136, 173, 173, 175, 176, 176, 210, 239, 239, 250], "ζ = 1": [52, 52, 62, 62, 87, 91, 129, 136, 136, 173, 173, 176, 176, 176, 210, 239, 239, 250]}}, "density_of_states": {"bin_width_cm-1": 20, "percent_of_modes": [0, 0, 2, 5, 15, 12, 5, 14, 19, 4, 5, 11, 7, 1]}, "mean_frequency_cm-1": 153, "mean_frequency_by_element_cm-1": {"Gd": 104, "Ti": 194, "Ge": 161}, "debye_temperature_of_the_mean_frequency_K": 294, "widest_gap_cm-1": 0, "zero_point_energy_meV_per_atom": 28.5, "vibrational_free_energy_meV_per_atom": {"50 K": 28, "100 K": 24, "200 K": 4, "298 K": -27, "600 K": -166, "1000 K": -410}, "vibrational_entropy_J_per_K_mol_atoms": {"50 K": 3.4, "100 K": 11.9, "200 K": 25.7, "298 K": 35.0, "600 K": 51.9, "1000 K": 64.6}, "isochoric_heat_capacity_J_per_K_mol_atoms": {"50 K": 7.7, "100 K": 16.8, "200 K": 22.3, "298 K": 23.7, "600 K": 24.6, "1000 K": 24.8}, "isochoric_specific_heat_at_298_K_J_per_g_K": 0.256, "mean_on_site_force_constant_N_per_m": {"Gd": 110, "Ti": 114, "Ge": 118}, "rms_displacement_along_one_axis_at_298_K_Å": {"Gd": 0.076, "Ti": 0.081, "Ge": 0.076}, "rms_displacement_along_one_axis_at_0_K_Å": {"Gd": 0.033, "Ti": 0.045, "Ge": 0.04}, "rms_displacement_by_axis_at_298_K_Å": {"Gd": {"c": 0.075, "perpendicular to c": 0.076}, "Ti": {"c": 0.072, "perpendicular to c": 0.085}, "Ge": {"c": 0.077, "perpendicular to c": 0.076}}}, "structure": {"cell": {"a": 4.073, "c": 15.552}, "sites": [["Gd", "4e", 0, 0, 0.1753], ["Ti", "4c", 0, 0.5, 0], ["Ge", "4e", 0, 0, 0.38]], "relaxed_in": "r²SCAN", "starting_structure": "a measured one from the Crystallography Open Database"}, "ground_state": {"method": "r²SCAN", "program": "dft", "energy_above_hull_meV_per_atom": 0, "magnetic_order": "ferromagnetic"}, "notes_on_the_results": {"notes": ["The zone's boundary is listed only where a wave doubles the cell. The softest mode there has 47% of its kinetic energy on Gd, 31% on Ge and 22% on Ti, and moves the atoms mostly perpendicular to c.", "The spectrum has no gap wider than 6 cm⁻¹.", "The forces are those of its calculated ferromagnetic order at 0 K."]}, "run_times": {"this_property": ["r²SCAN single point (6 atoms, 1,024 k-points, spin-polarised): 69 s on 4 vCPUs (Intel Xeon).", "r²SCAN single point, 39 runs (spin-polarised): from 40 s (6 atoms, 1,024 k-points) to 14 min (24 atoms, 256 k-points) on 16 vCPUs, summing to 4.0 h.", "phonopy, phonon spectrum and thermal properties from given force constants (6 atoms): 2 s on 4 vCPUs (AMD EPYC).", "phonopy, phonon density of states from given force constants (6 atoms): 2 s on 4 vCPUs (AMD EPYC).", "phonopy, phonon dispersion from given force constants (6 atoms): 1 s on 4 vCPUs (AMD EPYC).", "Together these used 64 vCPU-hours."]}}